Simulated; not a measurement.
{"formula": "AgScSbS4", "space_group": "Imma", "property": "optical response and colour of a metal", "method": {"name": "r²SCAN", "program": "dft", "known_error": "In our tests on 21 metals, its reflectance near 633 nm missed the measured one by 4 percentage points in the median, but by 19 to 28 in copper, TiN and AuAl₂, and in an earlier test by 38 in VN."}, "notes": ["The spectrum is that of independent particles, without local fields or spin–orbit coupling. The free electrons' damping isn't calculated, but taken as 0.1 eV. The transitions between bands are smeared by 0.1 eV, and their lifetimes, which would smooth peaks and dips, are left out.", "A reflectance is a flat surface's at normal incidence, and the colour is that of its mirror reflection in daylight. They and ε are means over polarisations. The film is free-standing and has that mean ε, and the sunlight is AM1.5G. The sphere is far smaller than the wavelength, and a value for a range is a mean over photon energy.", "The lowest plasmon is taken as the first energy at which ε₁ rises through zero with an ε₂ under 2, or under 5 if that zero is sharp. The strongest peak of energy loss can lie far higher. Over 8 eV ε₁ often grazes zero, so the plasmon can be many eV wide, and another zero could have counted. Its energy hasn't been tested against measurement."], "values": {"unscreened_plasma_energy_of_free_electrons_eV": 2.28, "least_unscreened_plasma_energy_over_polarisations_eV": 1.83, "polarisation_of_plasmon_and_onset": "along c", "lowest_plasmon_eV": 17.92, "interband_onset_eV": null, "reflectance_percent": {"450 nm": 27, "550 nm": 30, "633 nm": 25, "650 nm": 24}, "permittivity_at_633_nm": {"ε1": 8.8, "ε2": 1.6}, "interband_ε2": {"0.5 eV": 1.5, "0.75 eV": 1.1, "1 eV": 1.8, "1.25 eV": 1.9, "1.5 eV": 1.7, "2 eV": 1.6, "3 eV": 4.8, "5 eV": 11}, "colour_CIELAB": {"L*": 61, "a*": -5, "b*": 2, "C*": 6}, "sunlight_absorbed_by_an_opaque_piece_percent": 74, "daylight_through_a_10_nm_film_percent": 60, "width_of_hyperbolic_range_eV": 0.03, "absorption_of_a_small_sphere_in_water_um2_per_um3": {"400 to 700 nm": 6.0, "700 to 1350 nm": 3.4}, "mean_interband_ε2_from_800_to_2500_nm": 1.5}, "structure": {"cell": {"a": 7.579, "b": 7.683, "c": 10.898}, "sites": [["Ag", "4e", 0, 0.25, 0.6376], ["Sc", "4c", 0.25, 0.25, 0.25], ["Sb", "4a", 0, 0, 0], ["S", "8h", 0, 0.0217, 0.2385], ["S", "8i", 0.2423, 0.25, 0.0114]], "relaxed_in": "r²SCAN", "starting_structure": "a calculated one from the Alexandria database"}, "ground_state": {"method": "r²SCAN", "program": "dft", "energy_above_hull_meV_per_atom": 23, "magnetic_order": "none"}, "notes_on_the_results": {"notes": ["The free electrons' plasma energy is 2.28 eV (1.8 along a, 2.3 along b and 2.7 along c). The plasmon is given for light polarised along c, where the crystal conducts best. That polarisation's ε₁ first rises through zero at 0.86 eV, but with an ε₂ of 2.5 that is too damped to count as a plasmon. With such a loss a zero counts only if its width is under a fifth of its energy, and this one's width is 0.23 eV, which depends on the assumed damping. The lowest zero that is sharp, or has little loss, is the plasmon at 17.92 eV. By axis, the lowest plasmons are: 0.66 eV along a, none under 8 eV (a zero at 0.76 eV is too damped) along b and none under 8 eV (a zero at 0.86 eV is too damped) along c.", "Up to 8 eV, the mean ε₂ of the transitions between bands has local peaks of 5.6 at 2.5 eV and 11 at 5.3 eV. For light polarised along c, the ε₂ of the transitions between bands is already over 1 at 0.3 eV, the lowest energy that is looked at, so no onset is given. But it falls under 1 higher up. Counting only energies below 5 eV, it stays there longest from 0.48 eV, and that stretch ends at 0.76 eV. A clear window, in which it stays under 1 just above the plasmon, is looked for only where the plasmon lies under 5 eV.", "Between 0.5 and 5 eV, a small sphere of it in water absorbs with its most prominent peak at 0.73 eV, where its cross-section for each volume is 16 μm² per μm³ and ε is −3.9 + 2.6i for the polarisation that absorbs most. By 5 eV that cross-section has risen further, to 34. The sphere's plasmon needs ε₁ near −3.5 and a small ε₂.", "From 7.26 eV to 8 eV, the highest that is looked at, ε₁ is negative for one polarisation and positive for another, and that is the widest of several such stretches. But to count as hyperbolic it has to be larger in size than ε₂ in both, and no such range is 0.05 eV wide. Within that stretch it comes nearest at 7.84 eV, where ε is −0.59 + 3.4i along a, 0.50 + 4.1i along b and 0.22 + 3.7i along c."]}, "run_times": {"this_property": ["r²SCAN single point with independent-particle optics (14 atoms, 192 k-points, 99 empty bands): 45 min on 4 vCPUs (AMD EPYC)."]}}